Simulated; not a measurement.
{"formula": "Na2CrTi2Se6", "space_group": "P-1", "property": "magnetic ground state among collinear orders", "method": {"name": "r²SCAN", "program": "dft", "known_error": "On insulators without a U in our tests, it told rightly whether a magnet has a net moment or is an antiferromagnet in 124 of 135, missed measured ordered moments by 0.4 μB on average, and gave an order to 9 of 22 that really have none. Its competing phases and elements may have used any of our builds. Put on one zero, their energies agreed within 0.13 meV per atom in nine of ten, but about one magnetic run in fifty ended in another state."}, "notes": ["The moments are spins alone, and a site's is that within a sphere whose radius is about 0.4 of its atom's shortest bond.", "A label such as Se1 counts that element's sites, in the structure's order."], "caution": "Some of these results are doubtful; see the notes after them.", "structure": {"cell": {"a": 6.34, "b": 6.379, "c": 7.377, "alpha": 72.56, "beta": 82.29, "gamma": 60.4}, "sites": [["Na", "2i", 0.3287, 0.8255, 0.4984], ["Cr", "1a", 0, 0, 0], ["Ti", "2i", 0.3474, 0.3064, 0.0005], ["Se", "2i", 0.0024, 0.2603, 0.2024], ["Se", "2i", 0.3182, 0.0801, 0.7808], ["Se", "2i", 0.3329, 0.5965, 0.2024]], "relaxed_in": "r²SCAN", "starting_structure": "a calculated one from the Alexandria database"}, "values": {"magnetic_order": "ferromagnetic", "kind_of_order_is_decided_in_this_method": false, "net_moment_μB_per_formula_unit": 4.0, "magnetisation_T": 0.19, "site_moments_μB": {"Cr": 2.89, "Ti": 0.48, "Se1": -0.05, "Se2": -0.05, "Se3": -0.05}, "list_of_orders_from_another_structure_or_filling": [{"order": "parallel spins", "energy_meV_per_magnetic_atom": 0}, {"order": "spins opposed in none of the Cr–Ti pairs at 3.61 Å, none of the Ti–Ti pairs at 3.61 Å and all at 7.29 Å", "energy_meV_per_magnetic_atom": 0.3}, {"order": "spins opposed in all of the Cr–Ti pairs at 3.61 Å, none of the Ti–Ti pairs at 3.61 Å and all at 7.29 Å", "energy_meV_per_magnetic_atom": 1.0}, {"order": "Cr opposed to Ti (spins opposed in all of the Cr–Ti pairs at 3.61 Å, none of the Ti–Ti pairs at 3.61 Å and none at 7.29 Å)", "energy_meV_per_magnetic_atom": 2.0}]}, "ground_state": {"method": "r²SCAN", "program": "dft", "energy_above_hull_meV_per_atom": 9}, "notes_on_the_results": {"notes": ["By their coarse meshes of k-points, the list's energies can be several meV off.", "The runs in the list of orders had another structure, spin state or filling of the orbitals than the ground state, so their energies don't measure the coupling of its spins.", "The crystal's relaxation began in space group C2/m with 11 atoms in the primitive cell, and didn't keep that symmetry.", "The magnetic order is undecided, since an order that lay near or below parallel spins in rougher runs has no final run on this structure. The values are for the lowest that has one.", "This is the lowest state found from 15 collinear starts. The list's distances and energies, per Cr or Ti atom, are from rougher runs with fewer k-points, on the structure to which parallel spins first relaxed. With the two compared states relaxed and with the full k-points, the best other state of short period (spins opposed in all of the Cr–Ti pairs at 3.61 Å, half of Ti–Ti at 3.61 Å and half at 7.29 Å) lies 4.4 meV per Cr or Ti atom higher. An order that turns over less often, as with two layers up and two down, or unevenly, as with one spin in four, lies closer to parallel spins, at +4.2 meV per Cr or Ti atom with the full k-points, but isn't counted as the best other state. The list leaves out further states, from +3.7 up.", "Parallel spins gain 32 meV per Cr or Ti atom by a distortion that changes the crystal's symmetry, to which an opposed order led.", "Another order, which lay 0.3 meV per Cr or Ti atom above parallel spins in the rougher runs, has no final run on this state's structure. So their lead may be smaller.", "Without a U, the gap in r²SCAN of a compound with moments on an open d shell can be several times too narrow."]}}